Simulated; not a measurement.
{"material": "amorphous La₅₆Y₄₄ oxynitride with 26% N", "family": "amorphous high-κ oxides", "design": {"base": "La", "second": "Y", "second_percent": 44, "third": null, "third_percent": 0, "fourth": null, "fourth_percent": 0, "nitrogen": 26}, "nominal_atomic_percent": {"La": 24.06, "N": 14.83, "O": 42.21, "Y": 18.9}, "method": "One cell of this glass, which learned potentials quenched from the melt and DFT then relaxed. One cell's values scatter about the glass's. Springs kept the hot anions from pairing. So fast a quench leaves more disorder than a real glass has, and the composition may really crystallise or unmix. VASP then calculated the cells in r²SCAN+rVV10 at one k-point, without spin. A cell counts as relaxed if no force is over 0.15 eV/Å. A learned potential proposes how the ions follow a strain or a field, and directions in which it slides are pinned. That can leave one cell's modulus a fifth too high. The moduli are Voigt's averages, an upper bound. Neighbours are counted within 1.32 times the cation's usual distance to its three nearest anions, and their means are over the cations. The mean bond length averages each kind of bond's median. The formation energy is from the elements' crystals and molecules, whose runs had their own cutoff and k-meshes, with no correction. The electrons' responses are plain r²SCAN's. The spectrum is of independent electrons on a finer mesh, with the empty bands raised by HSE06's shift. Tauc's line is fitted where α is 30,000 to 200,000 per cm, and no gap is given where it ends well below the cells' lowest transitions. The index is at 633 nm, from ε∞ in a finite field, with that spectrum's dispersion.", "check_against_measurements": {"summary": "Against measurements on dense films and bulk glasses of oxides and oxynitrides, this method's mean error, and its root-mean-square error in a change, were: density 1% low and 5% (45 cases); Young's modulus 18% low and 21% (29 cases); index 1% high and 3% (34 cases); dielectric constant κ 3% low and 37% (76 cases); Tauc gap 13% low and 23% (31 cases, and 1 with no value). Over amorphous materials of all sorts, they were 1% high and 2% for 50 bond lengths, and 1% high and 13% for 53 coordination numbers. No formation energy or thermal conductivity was compared.", "properties": {"density": {"bar": "met", "least_change_taken_as_resolved": "12%"}, "Young's modulus": {"bar": "missed, with an error in a change of 21% (23% among films), against a bar of 11% and 64% for predicting no change", "least_change_taken_as_resolved": "26%"}, "refractive index": {"bar": "missed, with an error in a change of 4.1% among films, against a bar of 3.5% and 19% for predicting no change", "least_change_taken_as_resolved": "7%"}, "dielectric constant κ": {"bar": "missed, with an error in a change of 37% (45% among films), against a bar of 15% and 90% for predicting no change", "least_change_taken_as_resolved": "57%"}, "Tauc gap": {"bar": "missed, with an error in a change of 23%, against a bar of 9% and 39% for predicting no change", "least_change_taken_as_resolved": "26%"}, "mean bond length": {"bar": "missed, with an error in a change of 2.7% among films, against a bar of 2% and 22% for predicting no change", "least_change_taken_as_resolved": "4%"}, "mean coordination number": {"bar": "missed, with an error in a change of 13% (15% among films), against a bar of 10% and 69% for predicting no change", "least_change_taken_as_resolved": "17%"}}}, "known_limit": "In the comparison with measurements, five of nine films with much La or Zr had a calculated κ of 1.6 to 1.8 times the measured one, though two of LaLuO₃ had a third too little. So a rise in κ that comes from adding either may not be real.", "atoms_in_the_cell": {"La": 24, "N": 15, "O": 42, "Y": 19}, "density_g_per_cm3": 5.613, "youngs_modulus_gpa": 74.662, "mean_coordination": 5.535, "mean_bond_length_angstrom": 2.389, "formation_energy_ev_per_atom": -3.026, "static_dielectric_constant": 23.551, "refractive_index": 2.263, "tauc_gap_ev": 3.067, "bulk_modulus_gpa": 74.228, "shear_modulus_gpa": 28.019, "electronic_dielectric_constant": 4.796, "hse06_gap_between_levels_at_gamma_ev": 2.72, "failures": [], "structure_from_the_learned_potential": {"cubic_cell_side_angstrom": 12.084, "positions_angstrom": {"La": [[0.519, 8.333, 7.628], [10.167, 7.753, 1.715], [0.748, 1.703, 2.611], [0.676, 2.496, 6.795], [8.343, 6.508, 4.459], [1.077, 8.042, 11.448], [4.42, 4.127, 11.955], [10.598, 11.676, 0.964], [4.483, 1.461, 9.398], [0.986, 11.654, 10.229], [7.265, 9.87, 1.246], [10.665, 11.731, 7.393], [2.404, 5.598, 8.986], [4.355, 9.793, 11.573], [9.953, 1.902, 9.598], [6.311, 0.697, 2.902], [0.308, 10.625, 4.5], [6.983, 0.804, 6.944], [5.825, 9.29, 5.298], [9.123, 10.607, 4.095], [3.526, 10.354, 2.897], [1.12, 2.936, 11.108], [9.238, 8.151, 7.445], [9.452, 2.339, 4.199]], "N": [[2.2, 8.171, 9.274], [3.163, 3.294, 10.072], [7.44, 5.725, 2.421], [1.363, 8.595, 4.949], [4.193, 8.132, 3.772], [7.568, 4.029, 5.263], [1.846, 3.48, 1.439], [9.542, 5.984, 0.051], [9.52, 4.132, 9.226], [4.821, 1.894, 6.941], [0.155, 1.546, 9.066], [1.3, 5.97, 6.96], [11.881, 10.385, 8.766], [7.586, 8.864, 3.499], [0.673, 5.352, 11.087]], "O": [[5.146, 11.062, 1.491], [11.785, 9.975, 11.693], [2.072, 11.998, 3.591], [5.18, 8.721, 9.566], [4.557, 5.082, 2.011], [0.344, 0.387, 6.061], [9.288, 1.792, 7.19], [5.821, 10.806, 7.535], [8.902, 10.38, 8.394], [2.685, 8.973, 0.992], [6.167, 5.42, 10.827], [10.85, 7.726, 9.294], [1.996, 2.624, 4.726], [9.972, 6.214, 6.387], [7.706, 2.63, 2.558], [5.68, 2.308, 11.453], [6.979, 4.828, 8.024], [7.875, 0.43, 4.704], [4.29, 5.636, 7.599], [1.472, 5.64, 3.615], [10.498, 6.322, 3.514], [9.506, 11.917, 10.925], [0.395, 0.852, 0.335], [8.14, 11.995, 1.478], [10.778, 9.906, 2.633], [0.353, 7.257, 1.456], [4.706, 2.317, 3.533], [7.094, 1.522, 9.267], [8.873, 8.917, 12.001], [7.782, 7.883, 9.369], [11.06, 3.637, 5.683], [4.51, 5.025, 4.83], [8.603, 2.735, 11.592], [10.799, 3.477, 2.217], [3.379, 11.348, 9.839], [6.414, 10.982, 11.095], [10.772, 0.53, 3.329], [4.932, 11.505, 4.463], [10.402, 9.857, 5.888], [5.91, 8.109, 0.444], [4.435, 8.222, 6.825], [7.193, 7.663, 6.506]], "Y": [[9.093, 4.198, 7.031], [3.633, 1.164, 5.074], [3.036, 4.083, 3.343], [6.283, 4.057, 3.401], [5.512, 4.066, 6.559], [8.902, 4.134, 1.216], [0.209, 5.035, 1.523], [7.347, 3.788, 9.952], [6.933, 10.059, 9.242], [11.844, 5.682, 5.22], [10.165, 9.727, 10.243], [10.685, 5.713, 10.247], [5.97, 6.912, 8.25], [1.917, 7.681, 2.998], [3.273, 6.707, 5.759], [3.714, 9.612, 8.315], [7.61, 7.018, 11.43], [7.446, 0.837, 11.531], [5.552, 7.016, 2.311]]}}, "structure_relaxed_by_dft": {"cubic_cell_side_angstrom": 12.044, "positions_angstrom": {"La": [[0.501, 8.285, 7.553], [10.194, 7.759, 1.669], [0.703, 1.741, 2.623], [0.678, 2.509, 6.813], [8.321, 6.498, 4.404], [1.062, 8.006, 11.365], [4.421, 4.173, 11.836], [10.547, 11.622, 0.981], [4.47, 1.435, 9.354], [0.96, 11.618, 10.221], [7.217, 9.831, 1.305], [10.67, 11.679, 7.356], [2.403, 5.567, 8.913], [4.341, 9.769, 11.536], [9.904, 1.861, 9.545], [6.27, 0.699, 2.935], [0.344, 10.613, 4.485], [6.942, 0.777, 6.934], [5.798, 9.248, 5.321], [9.118, 10.569, 4.144], [3.519, 10.327, 2.901], [1.119, 2.934, 11.087], [9.201, 8.121, 7.417], [9.392, 2.319, 4.212]], "N": [[2.183, 8.1, 9.209], [3.156, 3.253, 10.039], [7.378, 5.735, 2.349], [1.406, 8.6, 4.956], [4.19, 8.108, 3.781], [7.556, 4.029, 5.18], [1.801, 3.476, 1.448], [9.539, 5.95, 0.031], [9.508, 4.103, 9.171], [4.791, 1.888, 6.921], [0.159, 1.545, 9.051], [1.265, 5.937, 6.932], [11.818, 10.354, 8.777], [7.588, 8.884, 3.569], [0.67, 5.333, 11.067]], "O": [[5.125, 11.061, 1.509], [11.674, 9.883, 11.702], [2.076, 11.988, 3.551], [5.168, 8.686, 9.552], [4.48, 5.088, 1.942], [0.51, 0.348, 6.088], [9.272, 1.788, 7.106], [5.756, 10.752, 7.536], [8.838, 10.395, 8.312], [2.701, 8.923, 1.002], [6.142, 5.488, 10.645], [10.833, 7.701, 9.29], [1.968, 2.661, 4.715], [9.943, 6.203, 6.33], [7.66, 2.621, 2.506], [5.717, 2.385, 11.375], [6.966, 4.741, 7.969], [7.836, 0.421, 4.707], [4.285, 5.587, 7.546], [1.5, 5.655, 3.626], [10.465, 6.271, 3.445], [9.445, 11.856, 10.901], [0.345, 0.854, 0.352], [8.112, 11.936, 1.507], [10.734, 9.859, 2.651], [0.397, 7.24, 1.439], [4.663, 2.322, 3.551], [7.121, 1.488, 9.239], [8.809, 8.893, 11.995], [7.798, 7.877, 9.374], [11.012, 3.614, 5.632], [4.525, 5.044, 4.761], [8.612, 2.724, 11.558], [10.77, 3.45, 2.207], [3.352, 11.284, 9.798], [6.375, 10.969, 11.071], [10.725, 0.514, 3.378], [4.883, 11.468, 4.49], [10.457, 9.785, 5.917], [5.87, 8.089, 0.444], [4.423, 8.166, 6.83], [7.163, 7.59, 6.53]], "Y": [[9.062, 4.185, 6.988], [3.552, 1.153, 5.069], [3.024, 4.07, 3.313], [6.25, 4.053, 3.343], [5.497, 4.045, 6.487], [8.888, 4.117, 1.219], [0.194, 5.036, 1.5], [7.338, 3.762, 9.915], [6.906, 10.029, 9.228], [11.797, 5.625, 5.166], [10.093, 9.686, 10.207], [10.658, 5.685, 10.187], [5.964, 6.83, 8.298], [1.917, 7.671, 2.984], [3.271, 6.693, 5.714], [3.698, 9.562, 8.286], [7.592, 7.003, 11.432], [7.425, 0.849, 11.538], [5.462, 6.989, 2.287]]}}, "run_times": ["melt and quench on the learned potential PET-MAD-S 1.6 (with VASP's single points, to correct its pressure), 6 runs (98 to 100 atoms): 4,513 to 14,765 s each on 4 vCPUs (AMD EPYC, Intel Xeon).", "r²SCAN+rVV10 relaxation in VASP, 6 runs (98 to 100 atoms): 763 to 1,974 s each on 16 vCPUs (AMD EPYC, Intel Xeon).", "r²SCAN response to a field in VASP, 4 runs (98 to 100 atoms): 3,227 to 5,856 s each on 16 vCPUs (AMD EPYC, Intel Xeon).", "r²SCAN+rVV10 force constants in VASP, 4 runs (98 to 100 atoms): 1,086 to 3,966 s each on 16 vCPUs (AMD EPYC, Intel Xeon).", "r²SCAN+rVV10 elastic constants in VASP, 6 runs (98 to 100 atoms): 1,727 to 3,681 s each on 16 vCPUs (AMD EPYC).", "HSE06 levels in VASP, 4 runs (98 to 100 atoms): 383 to 687 s each on 16 vCPUs (AMD EPYC, Intel Xeon).", "r²SCAN optical spectrum in VASP, 4 runs (98 to 100 atoms): 1,074 to 2,406 s each on 16 vCPUs (AMD EPYC, Intel Xeon)."]}